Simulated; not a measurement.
{"formula": "BaIr2Zn5", "space_group": "Immm", "property": "electric field gradients and quadrupole couplings", "method": {"name": "r²SCAN", "program": "dft", "known_error": "These runs use's own PAW data, which differ from the ground state's."}, "notes": ["The gradients are for atoms at rest. Vzz is the tensor's principal value of largest size. A coupling is the size of eQVzz/h, for the isotope's tabulated quadrupole moment Q (Stone, IAEA, INDC(NDS)-0833, 2021). A site's number counts its element's sites in the structure's order.", "Spin–orbit coupling is left out, which can move the gradients at and beside Ir. In our tests it moved some heavy elements' by next to nothing, and Bi's in Bi₂Se₃ by over half."], "caution": "Some of these results are doubtful; see the notes after them.", "structure": {"cell": {"a": 4.232, "b": 7.406, "c": 10.426}, "sites": [["Ba", "2a", 0, 0, 0], ["Ir", "4j", 0.5, 0, 0.2677], ["Zn", "2d", 0.5, 0, 0.5], ["Zn", "8l", 0, 0.1795, 0.3131]], "relaxed_in": "r²SCAN", "starting_structure": "a calculated one from the Alexandria database"}, "values": {"sites": {"Ba": {"Vzz_1e21_V_per_m2": -11.5, "asymmetry": 0.47, "isotope": "137Ba", "quadrupole_coupling_size_MHz": 65.9, "highest_NQR_line_MHz": 34.1}, "Ir": {"Vzz_1e21_V_per_m2": -3.98, "asymmetry": 0.76, "Vzz_axis": "along b", "isotope": "191Ir", "quadrupole_coupling_size_MHz": 78.5, "highest_NQR_line_MHz": 42.9}, "Zn1": {"Vzz_1e21_V_per_m2": -13.4, "asymmetry": 0.06, "isotope": "67Zn", "quadrupole_coupling_size_MHz": 39.5, "highest_NQR_line_MHz": 11.8}, "Zn2": {"Vzz_1e21_V_per_m2": 9.19, "asymmetry": 0.24, "isotope": "67Zn", "quadrupole_coupling_size_MHz": 27.1, "highest_NQR_line_MHz": 8.04}}}, "ground_state": {"method": "r²SCAN", "program": "dft", "energy_above_hull_meV_per_atom": 85, "magnetic_order": "none"}, "notes_on_the_results": {"notes": ["By Löwdin's projections in the DFT code, Ir's d orbitals hold 8.65 electrons, and dxy + dx²−y² − (dxz + dyz)/2 − dz² is +0.02, with z along the axis of Vzz. These counts move charge from anions to cations, so they compare only between sites with like neighbours, and to about 0.03 electron. A positive imbalance makes Vzz more positive, but uneven p orbitals, which aren't counted, often outweigh it.", "The gradient at Ir is less sure than the known error says.", "At Ba, Zn1 and Zn2, a coarser mesh of k-points may change the gradient by up to a quarter, or by 0.04 × 10²¹ V/m² where it is small."]}, "run_times": {"this_property": ["r²SCAN single point with electric field gradients (8 atoms, 2,400 k-points): 2.0 min on 4 vCPUs (Intel Xeon).", "r²SCAN single point with electric field gradients on a coarser k-mesh as a check (8 atoms, 1,215 k-points): 30 s on 4 vCPUs (Intel Xeon).", "r²SCAN single point (8 atoms, 540 k-points): 32 s on 4 vCPUs (Intel Xeon).", "Together these used 12 vCPU-minutes."]}}